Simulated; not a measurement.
{"formula": "Sr3LaFe2O8", "space_group": "Amm2", "property": "Bader charges", "method": {"name": "r²SCAN+U (U = 2.5 eV on Fe), with Bader's analysis of the density", "program": "our DFT code", "known_error": "In our tests on over 100 crystals, our DFT code's and VASP's mean charges of an element differed by 0.01 e in the median, and by about 0.3 e at most, in perchlorates, where our DFT code's match a calculation with all the electrons."}, "notes": ["Sites are numbered by element in the order of the structure's list, and are given only where an element's atoms differ by 0.05 e or more.", "A Bader charge is not an oxidation state: in a salt it's usually smaller, and in an alloy it also counts how the atoms share the space.", "Our own script averages the atoms' charges, and gives any maximum of the density on a bond between two like atoms of a non-metal or metalloid to those atoms.", "The remaining notes are on the crystal's structure and ground state.", "In our tests on oxides, the gap in r²SCAN with a U missed measured ones by 0.5 eV on average, and was about as often too wide as too narrow.", "r²SCAN+U can choose the wrong magnetic order, or give one to a crystal that really has none."], "structure": {"cell": {"a": 5.427, "b": 5.42, "c": 12.744}, "sites": [["Sr", "2a", 0, 0, 0], ["Sr", "2a", 0, 0, 0.2885], ["Sr", "2b", 0.5, 0, 0.4994], ["La", "2b", 0.5, 0, 0.7872], ["Fe", "2a", 0, 0, 0.6397], ["Fe", "2b", 0.5, 0, 0.145], ["O", "2a", 0, 0, 0.4856], ["O", "2a", 0, 0, 0.8031], ["O", "2b", 0.5, 0, 0.3087], ["O", "2b", 0.5, 0, 0.9682], ["O", "8f", 0.257, 0.247, 0.1451]], "relaxed_in": "r²SCAN+U (U = 2.5 eV on Fe)", "starting_structure": "a guess, made by putting other elements into another crystal's structure, and relaxing or resizing it with learned potentials"}, "values": {"mean_charges_e": {"Sr": 1.59, "La": 2.11, "Fe": 1.92, "O": -1.34}, "charges_of_unlike_sites_e": {"O1": -1.38, "O2": -1.39, "O3": -1.4, "O4": -1.42, "O5": -1.28}, "mean_basin_volumes_Å3": {"Sr": 16.0, "La": 18.3, "Fe": 7.0, "O": 13.4}}, "ground_state": {"method": "r²SCAN+U", "program": "our DFT code", "energy_above_hull_meV_per_atom": 7, "magnetic_order": "antiferromagnetic"}, "run_times": {"this_property": ["Our DFT code, r²SCAN+U single point with Bader charges (28 atoms, 144 k-points, spin-polarised): 73 s on 16 vCPUs (AMD EPYC)."]}}